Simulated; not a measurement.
{"formula": "BaSn5", "space_group": "P6/mmm", "property": "sound speeds, the Debye temperature, and rough estimates of the thermal conductivity", "method": {"name": "Christoffel's equation for sound, starting from the crystal as relaxed in rVV10", "program": "VASP 6.6.1", "run_in": "rVV10", "by_quantity": ["Debye temperature, longitudinal speed of sound, transverse speed of sound: rVV10, from the elastic constants"], "in_general": "The elastic constants, from strained cells in the ground state's own method, give the speeds and the Debye temperature. Cahill's model gives the conductivity of a glass, and Slack's formula a rough one for the crystal, with no scattering calculated and the anharmonicity guessed from Poisson's ratio. In our test on 51 measured crystals, with r²SCAN's elastic constants, Slack's was typically off by a factor of 2.6, either way. The ground state's own program gives the stresses. Our own scripts fit the elastic constants to them, and apply the published formulas."}, "values": {"longitudinal_sound_speed_of_a_polycrystal_in_km/s": 2.92, "shear_sound_speed_of_a_polycrystal_in_km/s": 1.47, "Debye_mean_of_the_sound_speeds_in_km/s": 1.62, "highest_sound_speed_in_any_direction_in_km/s": 3.07, "lowest_sound_speed_in_any_direction_in_km/s": 1.13, "acoustic_impedance_of_a_polycrystal_in_MRayl": 18.8, "Debye_temperature_from_the_elastic_constants_in_K": 153, "least_lattice_thermal_conductivity_at_300_K_by_Cahill's_model_in_W/(m_K)": 0.32, "lattice_thermal_conductivity_at_300_K_by_Slack's_formula_in_W/(m_K)": null}, "structure": {"cell": {"a": 5.485, "c": 7.242}, "sites": [["Ba", "1a", 0, 0, 0], ["Sn", "1b", 0, 0, 0.5], ["Sn", "4h", "1/3", "2/3", 0.2881]], "relaxed_in": "rVV10", "starting_structure": "a calculated one from the Materials Project"}, "notes_on_the_results": {"notes": ["Sound, from the elastic constants by VASP's rVV10: in a polycrystal 2.92 km/s lengthwise and 1.47 in shear, from a bulk modulus of 36.2 GPa, a shear modulus of 14.0 GPa and a density of 6.43 g/cm³. Its acoustic impedance is 18.8 MRayl.", "The three waves' speeds in km/s are 3.07, 1.65 and 1.13 along a; 2.97, 1.65 and 1.65 along c. Over all directions they range from 1.13 to 3.07.", "Debye temperature: 153 K, from a mean speed of 1.62 km/s, which is over the single crystal's directions and weights the slowest waves most.", "Cahill's model gives 0.32 W/(m K) at 300 K for the conductivity that its lattice would have as a glass, which is roughly the least that it could have.", "In rVV10 it is a metal, whose electrons carry and scatter heat, so Slack's estimate is left out."]}, "run_times": {"this_calculation": ["The learned potential PET-OMat, finite-difference Hessian to precondition DFT's relaxation, 4 runs (6 atoms): 13 to 14 s each on 4 vCPUs (AMD EPYC), summing to 55 s.", "VASP, rVV10 relaxation in a fixed cell for the elastic constants, 4 runs (6 atoms, 1,690 k-points): from 10 min (4 steps) to 47 min (5 steps) on 16 vCPUs, summing to 92 min.", "Together these used 25 vCPU-hours."]}}